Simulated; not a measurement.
{"material": "amorphous Si₆₀Sr₂₆Al₁₄ oxynitride with 51% N", "family": "silicate glasses and oxynitrides", "design": {"base": "Si", "second": "Al", "second_percent": 14, "third": "Sr", "third_percent": 26, "fourth": null, "fourth_percent": 0, "nitrogen": 51}, "nominal_atomic_percent": {"Al": 6.01, "N": 29.12, "O": 27.98, "Si": 25.74, "Sr": 11.16}, "method": "One cell of this glass, which learned potentials quenched from the melt and DFT then relaxed. One cell's values scatter about the glass's. Springs kept the hot anions from pairing. So fast a quench leaves more disorder than a real glass has, and the composition may really crystallise or unmix. VASP then calculated the cells in r²SCAN+rVV10 at one k-point, without spin. A cell counts as relaxed if no force is over 0.15 eV/Å. A learned potential proposes how the ions follow a strain or a field, and directions in which it slides are pinned. That can leave one cell's modulus a fifth too high. The moduli are Voigt's averages, an upper bound. Neighbours are counted within 1.32 times the cation's usual distance to its three nearest anions, and their means are over the cations. The mean bond length averages each kind of bond's median. The formation energy is from the elements' crystals and molecules, whose runs had their own cutoff and k-meshes, with no correction. The electrons' responses are plain r²SCAN's. The spectrum is of independent electrons on a finer mesh, with the empty bands raised by HSE06's shift. Tauc's line is fitted where α is 30,000 to 200,000 per cm, and no gap is given where it ends well below the cells' lowest transitions. The index is at 633 nm, from ε∞ in a finite field, with that spectrum's dispersion.", "check_against_measurements": {"summary": "Against measurements on dense films and bulk glasses of oxides and oxynitrides, this method's mean error, and its root-mean-square error in a change, were: density 1% low and 5% (45 cases); Young's modulus 18% low and 21% (29 cases); index 1% high and 3% (34 cases); dielectric constant κ 3% low and 37% (76 cases); Tauc gap 13% low and 23% (31 cases, and 1 with no value). Over amorphous materials of all sorts, they were 1% high and 2% for 50 bond lengths, and 1% high and 13% for 53 coordination numbers. No formation energy or thermal conductivity was compared.", "properties": {"density": {"bar": "met", "least_change_taken_as_resolved": "12%"}, "Young's modulus": {"bar": "missed, with an error in a change of 21% (23% among films), against a bar of 11% and 64% for predicting no change", "least_change_taken_as_resolved": "26%"}, "refractive index": {"bar": "missed, with an error in a change of 4.1% among films, against a bar of 3.5% and 19% for predicting no change", "least_change_taken_as_resolved": "7%"}, "dielectric constant κ": {"bar": "missed, with an error in a change of 37% (45% among films), against a bar of 15% and 90% for predicting no change", "least_change_taken_as_resolved": "57%"}, "Tauc gap": {"bar": "missed, with an error in a change of 23%, against a bar of 9% and 39% for predicting no change", "least_change_taken_as_resolved": "26%"}, "mean bond length": {"bar": "missed, with an error in a change of 2.7% among films, against a bar of 2% and 22% for predicting no change", "least_change_taken_as_resolved": "4%"}, "mean coordination number": {"bar": "missed, with an error in a change of 13% (15% among films), against a bar of 10% and 69% for predicting no change", "least_change_taken_as_resolved": "17%"}}}, "atoms_in_the_cell": {"Al": 6, "N": 30, "O": 29, "Si": 27, "Sr": 11}, "density_g_per_cm3": 3.483, "youngs_modulus_gpa": 134.321, "mean_coordination": 4.864, "mean_bond_length_angstrom": 2.077, "formation_energy_ev_per_atom": -2.135, "static_dielectric_constant": 9.874, "refractive_index": 1.846, "tauc_gap_ev": 4.873, "bulk_modulus_gpa": 97.004, "shear_modulus_gpa": 52.915, "electronic_dielectric_constant": 3.322, "hse06_gap_between_levels_at_gamma_ev": 3.996, "failures": [], "structure_from_the_learned_potential": {"cubic_cell_side_angstrom": 10.99, "positions_angstrom": {"Al": [[5.769, 4.365, 10.819], [5.984, 7.05, 7.544], [4.936, 9.775, 1.137], [8.406, 0.481, 8.812], [10.107, 9.749, 6.746], [6.21, 2.596, 2.387]], "N": [[7.604, 9.744, 9.434], [8.799, 10.53, 3.478], [5.176, 7.93, 0.622], [3.841, 8.939, 6.871], [2.228, 1.096, 1.824], [0.024, 5.902, 5.014], [0.832, 4.088, 6.562], [10.82, 1.293, 1.079], [10.045, 9.407, 0.289], [6.025, 10.487, 2.511], [5.915, 5.204, 5.052], [1.852, 6.923, 6.907], [4.467, 6.079, 7.224], [9.156, 8.123, 7.621], [3.311, 7.68, 9.311], [0.754, 10.494, 3.168], [10.056, 7.364, 2.782], [7.196, 4.156, 9.629], [6.456, 8.757, 6.944], [0.656, 9.899, 7.813], [10.289, 8.751, 5.098], [3.406, 10.742, 4.046], [10.04, 0.614, 9.634], [4.452, 2.276, 9.153], [8.806, 4.098, 5.479], [8.173, 0.042, 0.723], [9.602, 4.608, 0.322], [5.452, 2.749, 0.698], [8.496, 10.655, 7.142], [8.045, 8.067, 0.943]], "O": [[1.071, 5.036, 1.598], [4.802, 0.479, 7.195], [4.105, 3.292, 6.599], [5.795, 10.554, 5.13], [4.936, 0.065, 10.856], [6.04, 7.094, 9.259], [8.421, 6.621, 4.841], [0.395, 2.379, 3.582], [7.709, 1.783, 2.736], [9.875, 5.432, 7.57], [6.91, 1.477, 9.559], [8.661, 6.427, 9.562], [10.611, 0.209, 5.453], [4.39, 5.474, 10.588], [6.711, 4.23, 2.765], [1.54, 0.123, 10.207], [6.423, 2.687, 7.263], [10.901, 7.059, 0.385], [7.414, 5.99, 7.125], [8.729, 2.306, 8.094], [1.824, 2.785, 10.743], [3.178, 9.508, 1.647], [4.263, 5.395, 2.712], [1.14, 1.585, 8.088], [6.43, 6.844, 2.814], [2.987, 5.107, 5.172], [0.896, 5.306, 9.89], [5.128, 1.852, 3.6], [6.941, 5.678, 0.531]], "Si": [[5.189, 9.879, 6.535], [7.722, 0.18, 2.35], [10.291, 4.72, 6.105], [0.514, 0.259, 8.787], [7.327, 2.834, 8.639], [9.828, 7.984, 1.284], [10.034, 7.201, 4.414], [6.635, 7.198, 1.204], [7.639, 5.325, 5.542], [8.259, 5.168, 10.512], [5.387, 1.591, 10.412], [5.742, 5.398, 3.31], [0.595, 1.15, 2.588], [3.334, 7.402, 7.568], [4.9, 2.13, 7.551], [0.133, 5.407, 0.319], [10.293, 10.203, 4.148], [8.244, 9.452, 10.932], [5.011, 0.217, 3.787], [4.416, 4.91, 5.996], [1.532, 5.576, 5.938], [7.857, 9.239, 7.836], [1.438, 1.35, 0.3], [8.796, 6.563, 7.961], [2.474, 10.597, 2.673], [9.87, 0.147, 0.28], [4.683, 7.099, 10.119]], "Sr": [[0.479, 7.717, 9.061], [1.565, 1.861, 5.756], [2.68, 7.002, 1.649], [9.753, 4.141, 2.832], [10.692, 3.266, 9.085], [2.97, 3.487, 1.929], [7.307, 8.737, 4.312], [2.796, 4.225, 8.94], [3.439, 10.3, 9.025], [8.293, 1.509, 5.494], [1.837, 9.19, 5.545]]}}, "structure_relaxed_by_dft": {"cubic_cell_side_angstrom": 10.968, "positions_angstrom": {"Al": [[5.735, 4.365, 10.846], [5.973, 7.03, 7.495], [4.934, 9.756, 1.141], [8.39, 0.501, 8.798], [10.092, 9.745, 6.75], [6.181, 2.604, 2.387]], "N": [[7.602, 9.748, 9.409], [8.804, 10.554, 3.476], [5.189, 7.938, 0.594], [3.839, 8.901, 6.853], [2.261, 1.053, 1.83], [0.039, 5.894, 4.983], [0.825, 4.074, 6.537], [10.82, 1.296, 1.107], [10.036, 9.408, 0.278], [6.036, 10.488, 2.506], [5.9, 5.192, 5.031], [1.845, 6.895, 6.888], [4.456, 6.053, 7.207], [9.132, 8.112, 7.599], [3.297, 7.663, 9.296], [0.774, 10.442, 3.185], [10.028, 7.439, 2.789], [7.135, 4.158, 9.608], [6.451, 8.737, 6.905], [0.668, 9.893, 7.811], [10.256, 8.737, 5.115], [3.431, 10.696, 4.056], [10.028, 0.658, 9.621], [4.428, 2.24, 9.122], [8.794, 4.07, 5.442], [8.169, 0.07, 0.717], [9.554, 4.568, 0.313], [5.427, 2.738, 0.705], [8.484, 10.646, 7.131], [8.028, 8.078, 0.946]], "O": [[1.009, 5.018, 1.639], [4.747, 0.469, 7.142], [4.079, 3.279, 6.572], [5.827, 10.546, 5.123], [4.91, 0.057, 10.841], [6.044, 7.1, 9.205], [8.415, 6.598, 4.819], [0.498, 2.377, 3.574], [7.709, 1.817, 2.722], [9.858, 5.422, 7.536], [6.884, 1.474, 9.541], [8.653, 6.406, 9.537], [10.604, 0.212, 5.456], [4.388, 5.49, 10.561], [6.718, 4.237, 2.746], [1.545, 0.134, 10.205], [6.394, 2.658, 7.234], [10.848, 7.033, 0.388], [7.402, 5.965, 7.097], [8.698, 2.319, 8.077], [1.834, 2.813, 10.777], [3.192, 9.443, 1.665], [4.261, 5.376, 2.662], [1.166, 1.599, 8.098], [6.407, 6.859, 2.817], [2.977, 5.087, 5.13], [0.896, 5.295, 9.902], [5.13, 1.859, 3.626], [6.924, 5.685, 0.534]], "Si": [[5.18, 9.855, 6.508], [7.725, 0.206, 2.341], [10.271, 4.708, 6.066], [0.52, 0.274, 8.792], [7.287, 2.837, 8.619], [9.805, 7.996, 1.276], [10.025, 7.188, 4.402], [6.622, 7.205, 1.202], [7.629, 5.3, 5.511], [8.219, 5.153, 10.482], [5.354, 1.586, 10.399], [5.732, 5.399, 3.291], [0.634, 1.111, 2.6], [3.323, 7.371, 7.555], [4.868, 2.107, 7.52], [0.094, 5.378, 0.342], [10.282, 10.175, 4.152], [8.227, 9.456, 10.907], [5.025, 0.217, 3.786], [4.401, 4.895, 5.974], [1.524, 5.554, 5.908], [7.837, 9.229, 7.812], [1.472, 1.362, 0.323], [8.779, 6.549, 7.934], [2.495, 10.539, 2.682], [9.866, 0.172, 0.279], [4.698, 7.106, 10.081]], "Sr": [[0.466, 7.682, 9.042], [1.579, 1.843, 5.783], [2.663, 6.944, 1.455], [9.626, 3.926, 2.767], [10.668, 3.281, 9.047], [2.809, 3.49, 2.194], [7.343, 8.728, 4.292], [2.804, 4.211, 8.96], [3.416, 10.277, 8.997], [8.267, 1.501, 5.497], [1.835, 9.158, 5.54]]}}, "run_times": ["melt and quench on the learned potential PET-MAD-S 1.6 (with VASP's single points, to correct its pressure), 6 runs (98 to 103 atoms): 5,644 to 8,745 s each on 4 vCPUs (AMD EPYC).", "r²SCAN+rVV10 relaxation in VASP, 6 runs (98 to 103 atoms): 237 to 778 s each on 16 vCPUs (AMD EPYC, Intel Xeon).", "r²SCAN response to a field in VASP, 4 runs (98 to 103 atoms): 932 to 2,031 s each on 16 vCPUs (AMD EPYC, Intel Xeon).", "r²SCAN+rVV10 force constants in VASP, 4 runs (98 to 103 atoms): 498 to 641 s each on 16 vCPUs (AMD EPYC).", "r²SCAN+rVV10 elastic constants in VASP, 6 runs (98 to 103 atoms): 645 to 1,466 s each on 16 vCPUs (AMD EPYC, Intel Xeon).", "HSE06 levels in VASP, 4 runs (98 to 103 atoms): 167 to 198 s each on 16 vCPUs (AMD EPYC).", "r²SCAN optical spectrum in VASP, 4 runs (98 to 103 atoms): 361 to 850 s each on 16 vCPUs (AMD EPYC, Intel Xeon)."]}